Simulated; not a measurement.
{"formula": "Na2RhO2F", "space_group": "P-3m1", "property": "spin–orbit splittings at the band edges", "method": {"name": "r²SCAN with spin–orbit coupling", "program": "dft", "known_error": "In our tests on 11 semiconductors with no atom heavier than tellurium, r²SCAN's split-off energies were typically 5% under the measured ones (in Carrier and Wei, arXiv:cond-mat/0403409), while its gaps are usually too narrow, and its spin splittings have had only one test against measurement (Sakano et al., arXiv:1205.3005)."}, "notes": ["The bands, and so the gap, were made self-consistent with spin–orbit coupling, with no atom moved.", "The crystal has an inversion, which with time reversal keeps every level twofold, so no band's spins are split.", "Coordinates of k are in the reciprocal axes of the conventional cell.", "The remaining notes are on the crystal's structure and ground state.", "In our tests on compounds of Rh, Ir, Pd, Pt or Au with oxygen or a halogen, the gap in r²SCAN was typically 30 to 50% narrower than HSE06's, which may itself be too wide."], "values": {"r²SCAN_gap_without_the_coupling_eV": 1.82, "r²SCAN_gap_with_the_coupling_eV": 1.82, "valence_top_at": "near k = (0, 0.14, 0.19)", "conduction_bottom_at": "near k = (0, 0.29, 0.29)", "valence_spin_splitting_meV": 0, "valence_spin_splitting_coefficient_α_eV_Å": 0, "conduction_spin_splitting_meV": 0, "conduction_spin_splitting_coefficient_α_eV_Å": 0}, "structure": {"cell": {"a": 3.137, "c": 15.595}, "sites": [["Na", "1a", 0, 0, 0], ["Na", "1b", 0, 0, 0.5], ["Na", "2d", "1/3", "2/3", 0.1745], ["Rh", "2d", "1/3", "2/3", 0.6627], ["O", "2c", 0, 0, 0.2722], ["O", "2d", "1/3", "2/3", 0.4023], ["F", "2d", "1/3", "2/3", 0.9128]], "relaxed_in": "r²SCAN", "starting_structure": "a calculated one, made by putting other elements into a structure from the Materials Project or the Crystallography Open Database and relaxing it with the learned potential PET-OMat"}, "ground_state": {"method": "r²SCAN", "program": "dft", "energy_above_hull_meV_per_atom": 4, "magnetic_order": "none"}, "notes_on_the_results": {"notes": ["Without the coupling, neither edge is a threefold level that lies clear of the other bands, so no split-off energy is given.", "The remaining notes are on the crystal's structure and ground state.", "The crystal's relaxation began in space group C2/m with 12 atoms in the primitive cell, and ended within 0.03 Å of the higher symmetry of space group P-3m1."]}, "run_times": {"this_property": ["r²SCAN+SOC single point with band energies (12 atoms, 60 k-points, with a search for the band edges over many further k-points): 33 s on 16 vCPUs (Intel Xeon)."]}}